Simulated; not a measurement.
{"material": "amorphous Hf₈₂Zr₁₈ oxide", "nominal_atomic_percent": {"Hf": 27.33, "O": 66.67, "Zr": 6.0}, "how_its_cells_were_made": "The learned potential PET-MAD-S 1.6 cooled 6 melts of about 100 atoms (starting temperature 4000 to 4400 K) at 89 to 290 K/ps, with its pressure corrected to DFT's, to 45% of their starting temperature, and then to 300 K in a few ps. VASP, in r²SCAN+rVV10 without spin, then relaxed each glass's atoms and volume at 0 K. Springs kept the hot anions from pairing. So fast a quench leaves more disorder than a real glass has, and the composition may really crystallise or unmix.", "cell": "Number 1 of 6. One cell's values scatter about the glass's.", "atoms_in_the_cell": {"Hf": 27, "O": 66, "Zr": 6}, "structure": {"method": "A learned potential's quench, last relaxed in r²SCAN+rVV10 by our DFT code.", "cubic_cell_side_angstrom": 10.741, "positions_angstrom": {"Hf": [[7.78, 3.69, 0.71], [4.26, 7.13, 7.35], [6.8, 9.52, 8.18], [9.8, 5.89, 1.84], [8.38, 0.01, 10.55], [6.92, 5.86, 9.18], [4.12, 4.53, 10.51], [6.98, 1.52, 6.65], [10.65, 2.42, 1.47], [10.03, 7.94, 4.74], [6.81, 8.95, 4.69], [4.19, 3.65, 7.67], [5.1, 1.16, 10.21], [9.67, 4.83, 7.02], [1.33, 0.27, 10.25], [2.46, 7.75, 10.69], [9.5, 9.63, 2.36], [1.27, 5.44, 4.8], [4.61, 9.21, 2.19], [10.37, 10.36, 7.38], [3.3, 0.22, 7.44], [3.05, 2.91, 2.18], [6.5, 1.22, 2.71], [4.71, 3.84, 4.61], [6.92, 5.88, 5.58], [2.23, 8.68, 5.33], [1.46, 1.92, 5.31]], "O": [[2.73, 1.48, 3.71], [1.99, 1.37, 1.3], [8.01, 3.96, 9.43], [2.68, 6.71, 6.09], [9.56, 7.65, 2.73], [6.11, 7.94, 2.93], [7.8, 5.4, 1.96], [8.26, 6.72, 10.28], [6.1, 5.04, 0.19], [7.93, 0.05, 1.83], [5.73, 7.61, 5.85], [4.15, 4.83, 1.89], [10.48, 6.25, 5.9], [2.1, 10.74, 5.68], [0.22, 1.99, 3.55], [7.51, 1.65, 4.64], [10.72, 5.03, 3.31], [0.32, 8.83, 6.29], [8.11, 7.33, 5.07], [3.32, 7.83, 8.99], [5.3, 2.89, 9.04], [3.32, 0.43, 9.57], [3.71, 9.09, 6.74], [2.69, 3.91, 8.99], [9.87, 4.24, 0.55], [2.53, 5.75, 10.59], [5.44, 2.7, 6.13], [4.97, 0.25, 1.39], [4.38, 7.51, 1.05], [10.7, 0.21, 1.33], [0.33, 6.71, 0.45], [1.4, 0.11, 8.13], [8.51, 2.88, 6.93], [3.22, 9.25, 3.63], [8.83, 9.02, 8.3], [0.29, 3.72, 5.65], [10.54, 6.01, 8.67], [5.07, 2.6, 3.15], [0.9, 8.93, 9.88], [2.95, 2.21, 6.76], [8.93, 1.95, 0.16], [8.68, 9.58, 4.24], [6.13, 7.69, 8.46], [8.43, 4.59, 5.07], [7.8, 5.68, 7.39], [6.51, 2.14, 0.79], [4.9, 5.13, 6.31], [8.66, 2.81, 2.53], [6.49, 10.21, 10.08], [2.58, 9.52, 1.13], [4.81, 5.48, 8.73], [7.07, 10.2, 6.3], [1.47, 3.83, 1.37], [10.36, 1.13, 6.11], [7.92, 0.86, 8.42], [0.4, 9.63, 3.65], [1.2, 7.31, 4.1], [5.88, 5.27, 3.91], [10.09, 0.32, 9.35], [0.0, 3.64, 8.24], [9.15, 9.03, 0.41], [2.74, 4.01, 4.32], [3.97, 2.65, 0.43], [5.75, 10.36, 3.7], [0.57, 2.31, 10.17], [5.34, 0.45, 7.9]], "Zr": [[9.94, 7.69, 9.68], [9.39, 2.37, 8.91], [0.91, 4.55, 9.97], [5.77, 6.11, 2.02], [1.83, 10.65, 2.73], [9.21, 2.82, 4.53]]}}, "density": {"method": "The volume that VASP's r²SCAN+rVV10 gave after the learned potential's quench.", "known_error": "It was 4% from the measured density (root mean square) in 45 oxide glasses and dense films.", "g_per_cm3": 8.61}, "thermal_conductivity": {"method": "Calculated by the harmonic theory of Allen and Feldman, in r²SCAN+rVV10 without spin, by our plane-wave PAW DFT code. That relaxed the cell's atoms again at its volume, to 0.003 eV/Å, and found its force constants by perturbation theory, at 500 eV and Γ. They were interpolated to 4×4×4 wavevectors, with the long-ranged forces of the Born charges. A mode's diffusivity sums its couplings to the others by the heat flux, and we gave that sum's delta function a Gaussian's standard deviation of 1.1 meV, which is four spacings of the lower half of the modes. The modes have Bose–Einstein statistics, and the structure is frozen at every temperature. Anharmonicity, the long free paths of sound waves, any electrons' heat and a film's interfaces are left out.", "known_error": "It usually reads low, and it failed its check on films. For about 55 bulk oxide glasses at room temperature, it gave a median 0.8 of the measured value, and 0.65 to 1.1 for eight in ten. About a quarter of those were measured as diffusivities, which we multiplied by our own heat capacities. For 19 oxide and nitride films the median was 0.8 too, but that range was 0.5 to 1.6, and it predicted the changes between one laboratory's films no better than assuming none. In–Zn and In–Ga–Zn oxides read 0.45 to 0.75, and no oxide of Hf or Zr could be checked. Other temperatures are nearly unchecked, and the cold values can be much lower still, as Si₃N₄'s was at 100 K.", "at_300_k_w_per_m_k": 0.888, "along_x_y_and_z_at_300_k_w_per_m_k": [0.864, 0.892, 0.909], "by_temperature_w_per_m_k": {"100 K": 0.435, "150 K": 0.603, "200 K": 0.729, "250 K": 0.822, "300 K": 0.888, "400 K": 0.972, "500 K": 1.02, "600 K": 1.05}}, "dielectric_response": {"method": "Perturbation theory in r²SCAN+rVV10 by our DFT code, on a shifted 2×2×2 mesh, with the ions' part from the harmonic modes at Γ. One soft mode can dominate that part in a cell.", "known_error": "These weren't themselves checked against measurements. In 356 oxide cells both constants were a median 2% above those of a method in VASP, whose static constant erred by about 25% against measured oxides. That one was 1.6 to 1.8 times too high for five of nine films with much La or Zr, and only 0.4 to 0.6 of the four highest measured constants, those of Nb₂O₅, SrTa₂O₆, LaLuO₃ and a bismuth borate.", "electronic_dielectric_constant": 4.43, "static_dielectric_constant": 19.7, "mean_born_charges_e": {"Hf": 5.01, "O": -2.51, "Zr": 5.07}}, "notes_on_the_results": {"remarks": ["1 of the 6 melts showed Bragg peaks at first, and ended amorphous only when cooled again, faster."]}, "run_times": ["r²SCAN+rVV10 relaxation, perturbation theory with a field and Allen–Feldman sums in our DFT code (99 atoms): 904 s on 16 vCPUs (AMD EPYC)."]}